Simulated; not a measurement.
{"formula": "Sb2Se3", "space_group": "Fdd2", "property": "surface energy and band edges", "of": {"face": "(0 1 0)", "termination": "Se, with Sb at 1.07 Å beneath it as cut"}, "method": {"name": "r²SCAN+rVV10 on a slab", "program": "dft"}, "notes": ["The cut isn't flat, but goes round some atoms.", "The slab is bare and stoichiometric. A learned potential (PET-OMat) chose its cut and starting positions, from which r²SCAN+rVV10 relaxed it, with its middle held.", "The values leave out spin–orbit coupling.", "The remaining notes are on the crystal's structure and ground state.", "The ground state's two gaps alone don't show whether spin–orbit coupling has inverted the bands.", "With spin–orbit coupling a gap in r²SCAN+rVV10 is usually too narrow, unless the bands are inverted, so it needn't be nearer the real one than the gap without."], "caution": "Some of these results are doubtful; see the notes after them.", "structure": {"cell": {"a": 12.58, "b": 13.102, "c": 6.902}, "sites": [["Sb", "16b", 0.1213, 0.1967, 0], ["Se", "8a", 0, 0, 0.0743], ["Se", "16b", 0.0502, 0.1352, 0.6148]], "relaxed_in": "r²SCAN+rVV10", "starting_structure": "a calculated one from the Alexandria database", "slab": {"atoms": 40, "thickness_A": 26.2, "surface_cell": {"a": 7.17, "b": 7.17, "gamma": 122.5}}}, "values": {"surface_energy_J_per_m2": null, "ionisation_energy_eV": null, "electron_affinity_eV": null}, "ground_state": {"method": "r²SCAN+rVV10", "program": "dft", "energy_above_hull_meV_per_atom": 107, "magnetic_order": "none"}, "notes_on_the_results": {"notes": ["More than 3.5 Å below the face, neighbouring atoms move 0.6 Å against each other as the slab relaxes, so it may no longer be a piece of this crystal. So its figures are unreliable, and none is given as a value.", "The cut breaks 9.2 Sb–Se (2.92 to 3.04 Å) bonds per nm², besides 4.6 Sb–Se (3.18 Å) contacts, for the two new faces together.", "The remaining notes are on the crystal's structure and ground state.", "The crystal lies 107 meV per atom above another structure of this formula, a measured one (COD 1537807) in space group Pnma, whose strongest bonds, judged by their lengths, form chains.", "In r²SCAN+rVV10, a gap as narrow as this crystal's is often half the real one, or less."], "on_the_method": {"known_error": "None applies, since it gives no value."}}, "run_times": {"this_property": ["The learned potential PET-OMat, first guess at the structure, which DFT may not use (10 atoms): 8 s on 4 vCPUs (AMD EPYC).", "The learned potential PET-OMat, screening and relaxations of candidate slabs, 4 runs (at most 128 atoms): from 49 s (1 face) to 4.5 min (12 faces) on 16 vCPUs, summing to 7.8 min.", "r²SCAN+rVV10 relaxation in a fixed cell, 6 runs (cell with vacuum): from 40 s (30 atoms, 12 k-points, 7 steps) to 2.0 min (50 atoms, 12 k-points, 8 steps) on 16 vCPUs (AMD EPYC), summing to 7.2 min.", "r²SCAN+rVV10 single point, 8 runs (cell with vacuum): from 15 s (30 atoms, 9 k-points) to 56 s (50 atoms, 20 k-points) on 16 vCPUs (AMD EPYC), summing to 4.2 min.", "r²SCAN+rVV10 single point, 3 runs (10 atoms): from 20 s (120 k-points) to 25 s (160 k-points) on 4 vCPUs (AMD EPYC), summing to 66 s.", "r²SCAN+rVV10 single point with band energies, 3 runs (20 k-points, cell with vacuum): from 87 s (40 atoms, bands at 20 k-points) to 2.1 min (50 atoms, bands at 14 k-points) on 16 vCPUs (AMD EPYC), summing to 5.2 min.", "r²SCAN+rVV10 single point with band energies, 2 runs (10 atoms, bands at 1 k-point): 8 s (4×4×4 k-mesh) and 11 s (5×5×5 k-mesh) on 4 vCPUs (AMD EPYC).", "HSE06 single point with band energies, 3 runs (10 atoms, 4×4×4 k-mesh): from 53 s (bands at 2 k-points) to 87 s (bands at 16 k-points) on 16 vCPUs (AMD EPYC), summing to 3.7 min.", "HSE06 single point, 2 runs (30 atoms, cell with vacuum): 94 s (6 k-points) and 2.1 min (9 k-points) on 16 vCPUs (AMD EPYC).", "Together these used 8.6 vCPU-hours.", "These runs were for 3 cuts of its faces together."]}}